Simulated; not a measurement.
{"formula": "Ba2Ti2O5", "space_group": "P4/mmm", "property": "a calculation that gave no result", "of": {"calculation": "the spins' linear response", "settings": {"transition": "Néel", "functional": "r2SCAN"}}, "method": {"name": "the spins' linear response, for the crystal as relaxed in r²SCAN+U (U = 1.4 eV on Ti)", "program": "dft"}, "notes": ["The remaining notes are on the crystal's structure and ground state.", "r²SCAN+U can choose the wrong magnetic order, or give one to a crystal that really has none.", "A U can give moments to a compound with one d electron that really has none, as it does the metal SrVO₃, and VO₂, whose ions really pair."], "caution": "The crystal's structure or ground state is in some doubt; see the notes after the results.", "structure": {"cell": {"a": 3.981, "c": 8.2}, "sites": [["Ba", "1a", 0, 0, 0], ["Ba", "1b", 0, 0, 0.5], ["Ti", "2h", 0.5, 0.5, 0.2396], ["O", "1c", 0.5, 0.5, 0], ["O", "4i", 0, 0.5, 0.2575]], "relaxed_in": "r²SCAN+U (U = 1.4 eV on Ti)", "starting_structure": "a calculated one from the Open Quantum Materials Database"}, "ground_state": {"method": "r²SCAN+U", "program": "dft", "energy_above_hull_meV_per_atom": 60, "magnetic_order": "antiferromagnetic"}, "notes_on_the_results": {"notes": ["The calculation in r²SCAN gave no ordering temperature. The response leaves out the U with which the crystal was relaxed. The response couldn't be completed, as happens where a moment dies on the finer mesh or the state is unstable, so there are no values.", "The remaining notes are on the crystal's structure and ground state.", "Another structure of this formula, one from the Materials Project in space group Imma, lies 12 meV per atom below the crystal.", "The lowest calculated mixture of competing phases rests on the fitted energy of Ti, with which that metal's compounds are usually off by 0.1 eV for each of its atoms, and seldom by over 0.3. Alloys and other metal-rich compounds of Ti are left out in r²SCAN+U, and one of them might lower the mixture.", "The crystal comes out as a metal with its U, which suits insulators: a U favours moments, and an order of charges or orbitals that would open a gap can be missed."]}, "run_times": {"this_calculation": ["r²SCAN single point (18 atoms, 64 k-points, spin-polarised, light settings): 19 s on 4 vCPUs (AMD EPYC).", "r²SCAN single point with exchange couplings, stopped by an error (18 atoms, 507 k-points, spin-polarised): 6.2 min on 16 vCPUs (AMD EPYC).", "Together these used 1.7 vCPU-hours."]}}